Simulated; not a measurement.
{"formula": "Sr2SnVO6", "space_group": "P2_1/c", "property": "surface energy and band edges", "of": {"face": "(0 1 0)", "termination": "O, with O at 0.22 Å beneath it as cut"}, "method": {"name": "r²SCAN+U (U = 1 eV on V) on a slab", "program": "dft"}, "notes": ["The cut isn't flat, but goes round some atoms.", "The cut breaks 27.0 Sr–O (2.58 to 3.04 Å) and 9.0 Sn–O (2.02 to 2.09 Å) bonds per nm², for the two new faces together.", "In the slab, the orbitals that have a U started from the crystal's own filling. The free atoms were slightly shaken. The outer ions' other fillings weren't searched, and one may lie lower.", "The slab is bare and stoichiometric. A learned potential (PET-OMat) chose its cut and starting positions, from which r²SCAN+U relaxed it.", "The values leave out spin–orbit coupling.", "The remaining notes are on the crystal's structure and ground state.", "r²SCAN+U can choose the wrong magnetic order, or give one to a crystal that really has none.", "A U can give moments to a compound with one d electron that really has none, as it does the metal SrVO₃, and VO₂, whose ions really pair."], "caution": "Some of these results are doubtful; see the notes after them.", "structure": {"cell": {"a": 5.597, "b": 5.574, "c": 9.701, "beta": 124.97}, "sites": [["Sr", "4e", 0.2533, 0.0103, 0.7509], ["Sn", "2a", 0, 0, 0], ["V", "2d", 0.5, 0, 0.5], ["O", "4e", 0.2036, 0.0047, 0.2539], ["O", "4e", 0.2735, 0.723, 0.0237], ["O", "4e", 0.2977, 0.2382, 0.0285]], "relaxed_in": "r²SCAN+U (U = 1 eV on V)", "starting_structure": "a calculated one from the Alexandria database", "slab": {"atoms": 40, "thickness_A": 11.1, "surface_cell": {"a": 5.6, "b": 7.95, "gamma": 89.7}}}, "values": {"surface_energy_J_per_m2": null, "ionisation_energy_eV": null, "electron_affinity_eV": null}, "ground_state": {"method": "r²SCAN+U", "program": "dft", "energy_above_hull_meV_per_atom": 49, "magnetic_order": "ferromagnetic"}, "notes_on_the_results": {"notes": ["The slab, or the cell that it's set against, may not have kept the crystal's state of spins and orbitals. So its figures are unreliable, and none is given as a value."], "on_the_method": {"known_error": "None applies, since it gives no value."}}, "run_times": {"this_property": ["The learned potential PET-OMat, first guess at the structure, which DFT may not use (20 atoms): 11 s on 4 vCPUs (Intel Xeon).", "The learned potential PET-OMat, screening and relaxations of candidate slabs, 4 runs (at most 96 atoms): from 90 s (1 face) to 5.4 min (14 faces) on 16 vCPUs (AMD EPYC), summing to 12 min.", "r²SCAN+U relaxation in a fixed cell, 11 runs (spin-polarised): from 38 s (20 atoms, 54 k-points, 6 steps) to 7.0 min (120 atoms, 6 k-points, cell with vacuum, 9 steps) on 16 vCPUs, summing to 27 min.", "r²SCAN+U single point (20 atoms, 54 k-points, spin-polarised): 21 s on 4 vCPUs (AMD EPYC).", "r²SCAN+U single point, 14 runs (spin-polarised): from 10 s (20 atoms, 60 k-points) to 3.0 min (60 atoms, 24 k-points, cell with vacuum) on 16 vCPUs, summing to 17 min.", "r²SCAN+U single point with band energies, 3 runs (spin-polarised, cell with vacuum): from 3.4 min (60 atoms, 16 k-points, bands at 38 k-points) to 7.3 min (120 atoms, 6 k-points, bands at 17 k-points) on 16 vCPUs (AMD EPYC), summing to 15 min.", "r²SCAN+U single point with band energies (20 atoms, 36 k-points, bands at 1 k-point, spin-polarised): 18 s on 4 vCPUs (AMD EPYC).", "HSE06 single point with band energies (20 atoms, 36 k-points, bands at 5 k-points, spin-polarised): 63 s on 16 vCPUs (AMD EPYC).", "HSE06 single point (80 atoms, 4 k-points, spin-polarised, cell with vacuum): 2.8 h on 32 vCPUs (AMD EPYC).", "HSE06 single point, 2 runs (40 atoms, 9 k-points, spin-polarised, cell with vacuum): 30 to 37 min each on 16 vCPUs (AMD EPYC).", "Together these used 126 vCPU-hours.", "These runs were for 4 cuts of its faces together."]}}